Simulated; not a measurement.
{"formula": "CsCd4Sb3", "space_group": "P4/mmm", "property": "electric field gradients and quadrupole couplings", "method": {"name": "r²SCAN+rVV10", "program": "dft", "known_error": "In our tests on 74 crystals, 83 quadrupole couplings of various elements lay typically 10% from the measured ones, and within 25% four times in five, though small ones can be far off."}, "notes": ["The gradients are for atoms at rest. Vzz is the tensor's principal value of largest size. A coupling is the size of eQVzz/h, for the isotope's tabulated quadrupole moment Q (Stone, IAEA, INDC(NDS)-0833, 2021). A site's number counts its element's sites in the structure's order.", "Spin–orbit coupling is left out, which can move the gradients at and beside Sb. In our tests it moved some heavy elements' by next to nothing, and Bi's in Bi₂Se₃ by over half."], "caution": "Some of these results are doubtful; see the notes after them.", "values": {"sites": {"Cs": {"Vzz_1e21_V_per_m2": -0.36, "asymmetry": 0.0, "isotope": "133Cs", "quadrupole_coupling_size_MHz": 0.03, "highest_NQR_line_MHz": 0.006}, "Cd": {"Vzz_1e21_V_per_m2": -7.17, "asymmetry": 0.76}, "Sb1": {"Vzz_1e21_V_per_m2": 1.49, "asymmetry": 0.0, "Vzz_axis": "along c", "isotope": "121Sb", "quadrupole_coupling_size_MHz": 19.5, "highest_NQR_line_MHz": 5.85}, "Sb2": {"Vzz_1e21_V_per_m2": -0.43, "asymmetry": 0.0, "Vzz_axis": "along c", "isotope": "121Sb", "quadrupole_coupling_size_MHz": 5.63, "highest_NQR_line_MHz": 1.69}}}, "structure": {"cell": {"a": 4.71, "c": 11.435}, "sites": [["Cs", "1a", 0, 0, 0], ["Cd", "4i", 0, 0.5, 0.3363], ["Sb", "1b", 0, 0, 0.5], ["Sb", "2h", 0.5, 0.5, 0.1929]], "relaxed_in": "r²SCAN+rVV10", "starting_structure": "a calculated one, made by putting other elements into a structure from the Materials Project or the Crystallography Open Database and relaxing it with the learned potential PET-OMat"}, "ground_state": {"method": "r²SCAN+rVV10", "program": "dft", "energy_above_hull_meV_per_atom": 1, "magnetic_order": "none"}, "notes_on_the_results": {"notes": ["At Sb2, a coarser mesh of k-points changes the gradient by 9%.", "By Löwdin's projections, Sb1's p orbital along the axis of Vzz holds 1.56 electrons, and the two across it 1.57 each on average; Sb2's p orbital along the axis of Vzz holds 1.44 electrons, and the two across it 1.42 each on average. These counts move charge from anions to cations, so they compare only between sites with like neighbours, and to about 0.03 electron. In our tests an imbalance of under 0.2 electron followed the gradient poorly.", "At Cs and Cd, a coarser mesh of k-points may change the gradient by up to a quarter, or by 0.04 × 10²¹ V/m² where it is small.", "The remaining notes are on the crystal's structure and ground state.", "The ground state's bands, in r²SCAN+rVV10, touch or overlap only slightly, and that functional can close a real gap.", "Spin–orbit coupling takes the ground state's density of states at the Fermi level from 0.07 to 0.04 per eV per atom."]}, "run_times": {"this_property": ["r²SCAN+rVV10 single point with electric field gradients, 2 runs (8 atoms): 12 s (726 k-points) and 20 s (1,568 k-points) on 16 vCPUs (Intel Xeon).", "r²SCAN+rVV10 single point (8 atoms, 384 k-points): 52 s on 4 vCPUs (Intel Xeon).", "Together these used 12 vCPU-minutes."]}}